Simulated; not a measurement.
{"film": "amorphous In–Ga–Zn oxide (In:Ga:Zn = 4:2:3)", "defect": "one added H", "series": "Added H atoms in amorphous In–Ga–Zn oxide (In:Ga:Zn = 4:2:3), from site to site", "method": "Plane-wave PAW DFT in our DFT code, at the one k-point (¼, ¼, ¼) and at the film's own fixed lattice. r²SCAN found the structures, with the middle of a smooth cutoff at 330 eV in the searches and then at 540 eV. HSE06, DD-PBE0 and HISS are single points at those structures, at 510 eV. DD-PBE0 has 1/ε∞ = 0.267 of exact exchange, by the film's calculated ε∞, and HISS is a double range-separated hybrid. An even number of electrons was relaxed without spin, and then tested for a lower magnetic state in r²SCAN, but in the hybrids only at saddles with a narrow gap. \"HSE06, relaxed\" is no single point, but has each structure converged again in HSE06. At each charge DFT relaxed starting structures about the site, and for a full shell that stayed there a learned potential proposed more. The lowest form at the site was taken, which needn't be the lowest in the cell. Where hops were searched, it then settled, step by step, into any lower minimum that it reaches with its electrons kept, either over less than 0.2 eV or, if that minimum is no hop away, by a way no higher than its lowest hop. Values are for the settled form unless they say otherwise. H was searched throughout one sphere, of radius 3.5 Å about an O, so its forms lie at different places. At +1 it's a hydroxyl. At −1 it was searched as H⁻ on metal, and separately as a hydroxyl beside two electrons that metals trap within 4.2 Å of the H, and a level takes the lower of those in each method unless it says otherwise. That second search mostly began by drawing two metals together as the O between them made way. It had no learned potential, hops or settling, so how fast its form arises is unknown, and charge 0 wasn't started from it. A formation energy has the Fermi level at the conduction edge, counts O from ½O₂ and H from ½H₂ at rest, and has Kumagai and Oba's correction for a charge's images. A level (q/q′) is the Fermi level at which those charges tie. Levels are counted from the same method's conduction edge in the perfect cell, with its atoms at rest, so a negative one is in the gap and a positive one in the band. That edge is at Γ, from a 2×2×2 mesh. Electrons that spread over more than a quarter of the atoms are the band's, and give no value. Atoms' shares and charges, lengths and harmonic wavenumbers are r²SCAN's. A free energy adds the ideal gas and three modes for each atom that comes or goes, and no other change in the film's vibrations or edges. To see whether the glass itself had relaxed, each full shell's form was undone, with any missing O put back in the best of up to 25 holes. A form one hop away wasn't, and may include such a gain. It's the end of one of the lowest few hops, and others may end lower. In, Ga and Zn count as bonded to O within 2.65, 2.35 and 2.5 Å, and to H within 2.45, 2.2 and 2.25. A bond to O is broken or made if it passes that by 0.15 Å on both sides. Coordinates are in Å from the O, the vacant site, the H or the middle of two H.", "film's_making": "The film is modelled by 6 cubic, periodic and stoichiometric cells of 168 atoms, with no surface and no hydrogen of their own. A learned potential cooled each from a melt, at 10 K/ps from 1,900 to 700 K, at no pressure. 2 more of this film's cells were dropped for beginning to crystallise. r²SCAN relaxed the cells to zero pressure, though a cube keeps a shear stress of about 1 GPa, and aged them: it put a vacancy (neutral, and +2) or a proton at each O, or a hydride beside each metal atom, relaxed, undid that and relaxed again, and kept any form that was over 0.04 eV lower with no O–O or metal–metal bond. A wider search can still find lower ones. A sputtered or ALD film isn't made so, and its structure may differ.", "known_errors": "At 34 sites r²SCAN's search was repeated with twice the effort and another seed. Of their 60 forms, 49 kept their energy within 0.05 eV. Seven came out lower, by up to 0.4 eV (about 30% of r²SCAN's gap), and four higher, by up to 0.75. Forms in five compositions were relaxed again in cells eight times as large, in r²SCAN at the lower cutoff and with no new search. Some bare vacancies then gave their electrons to the band, and fell by 0.4 to 1.5 eV (30% of r²SCAN's gap or more), so the small cell can hold forms that a film wouldn't. They were all three neutral ones whose filled level lay within 0.3 eV of the conduction edge, three of 13 from there to 0.7, and seven of nine at +1 within 0.6, but none of 13 deeper forms. With electrons kept at the defect, 39 levels moved by 0.05 eV (root mean square; 4% of that gap), and 81 formation energies by 0.06, but 20 others, in which more than five atoms move over 0.5 Å, by 0.18 (15%). At the same structures, 16 r²SCAN levels differed in VASP by 0.04 eV, and 40 formation energies by 0.07 (root mean squares; 3 and 5% of the gap). From each method's conduction edge, 29 levels lay on average 0.57 eV higher in r²SCAN than in the RPA with G₀W₀'s edge, and 0.40 higher in HSE06 (19 and 14% of G₀W₀'s gap). DD-PBE0's and HISS's differed from the RPA's by 2 and 5% of it (root mean squares), though their gaps are 17% wider. Those tests were made before the hydroxyl was searched at −1. With about twice the starts its energy stayed within 0.05 eV at 17 of 24 sites, fell at six, by up to 0.3 eV (about 25% of r²SCAN's gap), and rose at one, by 0.4. A site then also starts from the whole cell's other minima, which lowered about one in eight, by a median of 0.3 eV and up to 1.2. Others may be missed by as much. In cells eight times as large, 20 forms with two electrons trapped beside one H were relaxed again too. Five of the nine whose filled level lay over r²SCAN's conduction edge or within 0.3 eV of it gave them to the band, but none of 11 deeper ones. With their electrons kept, their levels moved by 0.05 eV (root mean square; 3% of r²SCAN's gap). With the hydroxyl, 13 r²SCAN levels differed in VASP by 0.02 eV (2% of the gap), and 11 lay on average 0.57 eV over the RPA's, HSE06's 0.36 over, DD-PBE0's 0.04 under and HISS's 0.06 over (19, 12, 1 and 2% of G₀W₀'s gap). The correction for images puts its whole charge at the H, which by a model of two point charges lowers its level by about 0.02 eV.", "lab_check": "We found no measured thermodynamic level or formation energy of this defect in an amorphous film, so those and their trends with composition are unchecked. r²SCAN and HSE06 make H a shallow donor in crystalline ZnO, In₂O₃ and β-Ga₂O₃, as H or muonium is observed to be, while DD-PBE0 and HISS put its (+1/−1) level 0.3 eV under β-Ga₂O₃'s conduction edge. In dense amorphous InGaZnO₄ each method makes the lowest H⁺ stabler than the lowest H⁻ up to the conduction edge, in all eight cells, and in HSE06 no neutral atom was stable at any of 58 sites, as measured carriers and muons imply. A hydroxyl beside two trapped electrons, which was searched after that check, is stabler than the cell's lowest H⁺ at the edge in one of them in DD-PBE0 and HISS, and in none in r²SCAN or HSE06. With no bar set, H⁻'s filled level there (at the 50 or so sites where it stood out from the valence band) was on average 27% shallower in HSE06 than a measured state that grows with H but may be OH's, and 3 to 6% deeper in HISS and DD-PBE0. Five of hydrogen's harmonic wavenumbers in crystalline ZnO and In₂O₃ were 5.3% from measured ones in r²SCAN (root mean square, with the stretches' anharmonicity taken out), which just misses our bar of 5%. HSE06's gap of amorphous InGaZnO₄ is 21% under measured ones, and DD-PBE0's and HISS's are 8 to 9% over.", "cell": {"atoms": "In32 Ga16 Zn24 O96", "side_Å": 12.96, "film's_density_g/cm³": 6.04}, "site": "cell 4, site 166, an O that was chosen at random, apart from its cell's others", "cell's_gap_eV": {"r²SCAN": 1.03, "HSE06": 2.09, "DD-PBE0": 2.94, "HISS": 3.02, "HSE06, relaxed": 2.14}, "calculated_static_permittivity_in_the_correction": 13.1, "charges": [{"charge": "+1", "starting_structures": "55, of which 6 went to another place or bonding", "hydrogen_is": "a hydroxyl", "hydrogen": [{"nearest_O_Å": 0.97, "next_O_Å": 2.37, "between_those_O_Å": 3.24, "nearest_O's_metals": "Zn at 2.02 Å (4 O), In at 2.21 Å (6 O), Zn at 2.26 Å (5 O)", "Bader_charge_e": 0.6}], "from_the_chosen_site_Å": 3.34, "film's_change": {"furthest_move": "Zn by 0.91 Å", "move_over_0.5_Å": "1 Zn", "bonds_broken": "1 Zn–O", "bonds_made": "1 Zn–O"}, "atoms_within_3.5_Å_xyz": "H 0.00 0.00 0.00; O -0.68 0.29 0.63; O 2.29 -0.26 -0.57; Zn 1.99 1.52 0.22; Zn -0.22 1.14 2.40; Zn -1.78 -1.40 1.66; In -2.44 1.54 0.17; O 0.89 2.82 -0.59; O -0.03 -1.85 2.57; O -0.51 -0.73 -3.15; O 1.44 2.07 2.22; O -3.24 -0.55 0.69", "H's_wavenumbers_cm⁻¹": [3670, 781, 693], "formation_energy_eV": {"r²SCAN": -1.26, "HSE06": -1.1, "DD-PBE0": -0.75, "HISS": -0.83, "HSE06, relaxed": -1.07}, "of_which_the_images'_correction_in_r²SCAN_eV": 0.1, "to_add_for_a_free_energy_eV": {"for its H, against 0.05 bar of H₂": {"100 °C": 0.43, "250 °C": 0.55}}}, {"charge": "0", "searched_without": "any start from the hydroxyl beside trapped electrons, which with one electron may be a form too, and the lowest", "starting_structures": "2, of which 1 trapped their charge elsewhere in the film and 1 gave electrons to the conduction band", "no_form": "r²SCAN found none here, and the hybrids weren't tried."}, {"charge": "−1", "searched_as": "H⁻ on metal", "starting_structures": "45, of which 9 went to another place or bonding and 12 gave electrons to the conduction band", "hydrogen_is": "H on metal", "hydrogen": [{"nearest_O_Å": 2.645, "its_metals": "In at 1.82 Å (4 O)", "Bader_charge_e": -0.45}], "from_the_chosen_site_Å": 3.08, "film's_change": {"furthest_move": "O by 2.32 Å", "move_over_0.5_Å": "1 O", "bonds_broken": "1 In–O and 1 Zn–O", "bonds_made": "2 In–O and 1 Zn–O"}, "atoms_within_3.5_Å_xyz": "H 0.00 0.00 0.00; In -0.74 1.63 0.33; Ga -0.35 -1.95 1.22; O -1.98 -1.09 1.38; Ga 2.48 -0.72 0.66; O 2.37 1.11 0.63; Zn 1.02 -0.64 -2.51; O 1.33 -1.55 1.91; O 2.33 -1.18 -1.10; O 0.03 -2.84 -0.32; O 0.27 2.54 -1.36; O -0.96 1.48 2.39; Zn 2.08 1.77 -1.18; O -0.75 0.07 -2.94; O -2.67 1.50 -0.45", "H's_wavenumbers_cm⁻¹": [1449, 726, 608], "highest_filled_Kohn–Sham_level_with_over_8%_on_H,_where_near_or_over_the_valence_edge_eV": {"HSE06": -2.16, "DD-PBE0": -3.0, "HISS": -2.95, "HSE06, relaxed": -2.19}, "formation_energy_eV": {"r²SCAN": 0.84, "HSE06": 0.7, "DD-PBE0": 0.31, "HISS": 0.3, "HSE06, relaxed": 0.67}, "of_which_the_images'_correction_in_r²SCAN_eV": 0.1, "to_add_for_a_free_energy_eV": {"for its H, against 0.05 bar of H₂": {"100 °C": 0.29, "250 °C": 0.4}}}, {"charge": "−1", "searched_as": "a hydroxyl beside two trapped electrons", "starting_structures": "97, of which 57 gave electrons to the conduction band, 13 went to another place or bonding and 1 trapped their charge elsewhere in the film", "hydrogen_is": "a hydroxyl", "hydrogen": [{"nearest_O_Å": 1.039, "next_O_Å": 1.45, "between_those_O_Å": 2.46, "nearest_O's_metals": "Ga at 1.84 Å (4 O), Zn at 1.93 Å (4 O)", "Bader_charge_e": 0.62}], "trapped_electrons": {"in_a_bond_whose_level_is_mixed_with_r²SCAN's_highest_valence_state,_or_lies_under_it": "In with 3 O (and gains 0.72 e), Zn with 3 O (and gains 0.37 e)", "closest_of_those_metals": "In–Zn at 2.63 Å, against 3.29 in the perfect film"}, "from_the_chosen_site_Å": 2.92, "film's_change": {"furthest_move": "O by 3.19 Å", "move_over_0.5_Å": "6 O, 1 Ga and 2 Zn", "bonds_broken": "2 In–O, 1 Ga–O and 3 Zn–O", "bonds_made": "1 In–O, 2 Ga–O and 1 Zn–O"}, "atoms_within_3.5_Å_xyz": "H 0.00 0.00 0.00; O -0.22 -1.02 0.03; O 0.59 1.30 0.25; Ga -0.55 -1.05 1.84; Zn 1.10 0.57 -1.84; Ga 2.18 0.46 1.11; Zn -1.10 -1.79 -1.50; O 2.55 -0.11 -0.65; O 1.08 -0.50 2.47; O -2.03 0.03 1.87; O -0.64 1.19 -2.53; O 0.64 -1.59 -2.41; In -0.62 2.93 0.75; In 2.46 -2.03 -1.18", "H's_wavenumbers_cm⁻¹": [2311, 1344, 1068], "trapped_electrons'_Kohn–Sham_level_eV": {"HSE06": -1.64, "DD-PBE0": -2.43, "HISS": -2.25, "HSE06, relaxed": -1.66}, "formation_energy_eV": {"r²SCAN": 0.74, "HSE06": 0.47, "DD-PBE0": 0.11, "HISS": 0.26, "HSE06, relaxed": 0.44}, "of_which_the_images'_correction_in_r²SCAN_eV": 0.12, "relaxed_at_+1,_in_r²SCAN_at_the_lower_cutoff": {"over_the_form_given_at_+1_eV": 0.63, "film's_furthest_atom_from_its_first_place_Å": 1.84}}], "level_(+1/−1)_from_the_conduction_edge_eV": {"r²SCAN": 1.0, "HSE06": 0.79, "DD-PBE0": 0.43, "HISS": 0.54, "HSE06, relaxed": 0.76}, "that_level_with_each_form_at_−1_eV": {"searched as H⁻ on metal": {"r²SCAN": 1.05, "HSE06": 0.9, "DD-PBE0": 0.53, "HISS": 0.57, "HSE06, relaxed": 0.87}, "searched as a hydroxyl beside two trapped electrons": {"r²SCAN": 1.0, "HSE06": 0.79, "DD-PBE0": 0.43, "HISS": 0.54, "HSE06, relaxed": 0.76}}, "stable_charge_at_the_conduction_edge,_before_any_hop": {"r²SCAN": "+1", "HSE06": "+1", "DD-PBE0": "+1", "HISS": "+1", "HSE06, relaxed": "+1"}, "those_methods_agree_on_it": true, "repeats": [{"method": "Exact exchange with RPA correlation in our DFT code, on r²SCAN's orbitals, with a screening cutoff of 200 eV and at the same k-point and structures. The program warns of so coarse a mesh, but in one InGaZnO₄ cell a 2×2×2 one moved a level and two barriers by under 0.01 eV (about 1% of a barrier). The gap and the edge are G₀W₀'s, on r²SCAN, with a 2×2×2 mesh and a screening cutoff of 100 eV, and the images' correction is r²SCAN's.", "cell's_gap_eV": 2.35, "level_(+1/−1)_with_the_first_form_at_−1,_from_the_conduction_edge_eV": 0.46}], "notes": ["In the second form at −1, the film doesn't go back once the defect is undone, but in r²SCAN stays 1.13 eV over where it began."], "note_on_the_runs": "A run of rough relaxations has up to four, with the time of all and the steps of the longest.", "run_times": ["rough r²SCAN relaxations of a search, in our DFT code, 31 runs (168 to 169 atoms): 47 to 665 s each on 8 vCPUs (AMD EPYC, Intel Xeon).", "relaxations with a learned potential, and not DFT, 2 runs (169 atoms): 5 s each on one shared H100.", "r²SCAN relaxation and single point, in our DFT code, 5 runs (168 to 169 atoms): 204 to 301 s each on 8 vCPUs (AMD EPYC, Intel Xeon).", "single points in HSE06, DD-PBE0, HISS, with the search for lower states, in our DFT code, 3 runs (168 to 169 atoms): 37 to 64 s each on one H200.", "HSE06 relaxation and single point, in our DFT code, 3 runs (168 to 169 atoms): 23 to 29 s each on one H200.", "r²SCAN force constants by finite differences, in our DFT code, 3 runs (169 atoms): 240 to 612 s each on 8 vCPUs (AMD EPYC, Intel Xeon).", "the molecule H₂ in each method, in our DFT code (2 atoms): 179 s on 8 vCPUs (AMD EPYC).", "rough r²SCAN relaxations of a search, in our DFT code, 27 runs (168 to 169 atoms): 136 to 3,839 s each on 4 vCPUs (AMD EPYC, Intel Xeon).", "single points in HSE06, DD-PBE0, HISS, with the search for lower states, in our DFT code (169 atoms): 55 s on one H100.", "HSE06 relaxation and single point, in our DFT code (169 atoms): 24 s on one H100.", "single point with r²SCAN, then GW, in our DFT code (168 atoms): 42 s on one H200.", "single point with r²SCAN, then the RPA, in our DFT code, 2 runs (169 atoms): 96 to 97 s each on one H200.", "r²SCAN relaxation and single point, in our DFT code (168 atoms): 13 s on one H200.", "single points in r²SCAN, HSE06, DD-PBE0, HISS, with the search for lower states, in our DFT code (168 atoms): 120 s on one H200.", "single points in HSE06, with the search for lower states, in our DFT code (168 atoms): 39 s on one H200."]}